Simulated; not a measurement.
{"formula": "Na3ScBr6", "space_group": "P-31c", "property": "spin–orbit splittings at the band edges", "method": {"name": "r²SCAN with spin–orbit coupling", "program": "dft", "known_error": "In our tests on 11 semiconductors with no atom heavier than tellurium, r²SCAN's split-off energies were typically 5% under the measured ones (in Carrier and Wei, arXiv:cond-mat/0403409), while its gaps are usually too narrow, and its spin splittings have had only one test against measurement (Sakano et al., arXiv:1205.3005)."}, "notes": ["The bands, and so the gap, were made self-consistent with spin–orbit coupling, with no atom moved.", "The crystal has an inversion, which with time reversal keeps every level twofold, so no band's spins are split.", "The remaining notes are on the crystal's structure and ground state.", "The gap of a halide in r²SCAN+rVV10 is typically 25 to 35% too narrow, by our tests."], "caution": "Some of these results are doubtful; see the notes after them.", "values": {"r²SCAN_gap_without_the_coupling_eV": 3.8, "r²SCAN_gap_with_the_coupling_eV": 3.65, "valence_top_at": "Γ", "conduction_bottom_at": "Γ", "valence_spin_splitting_meV": 0, "valence_spin_splitting_coefficient_α_eV_Å": 0, "conduction_spin_splitting_meV": 0, "conduction_spin_splitting_coefficient_α_eV_Å": 0}, "structure": {"cell": {"a": 7.182, "c": 12.99}, "sites": [["Na", "2a", 0, 0, 0.25], ["Na", "4f", "1/3", "2/3", 0.5343], ["Sc", "2c", "1/3", "2/3", 0.25], ["Br", "12i", 0.0426, 0.3612, 0.129]], "relaxed_in": "r²SCAN+rVV10", "starting_structure": "a measured one from the Crystallography Open Database"}, "ground_state": {"method": "r²SCAN+rVV10", "program": "dft", "energy_above_hull_meV_per_atom": 13, "magnetic_order": "none"}, "notes_on_the_results": {"notes": ["Without the coupling, the valence edge at Γ has three levels within 62 meV. With it, the second pair of levels there lies 45 meV lower than the first, and the third 141 meV lower. The closest fit to one threefold level has a split-off energy of 109 meV. That doesn't count as a value, since without the coupling another level lies only 65 meV beyond them, and may be among those pairs.", "Without the coupling, the conduction edge isn't a threefold level that lies clear of the other bands, so it gets no split-off energy."]}, "run_times": {"this_property": ["r²SCAN single point, 2 runs (20 atoms): 17 s (32 k-points) and 19 s (75 k-points) on 4 vCPUs (AMD EPYC).", "r²SCAN single point with band energies (20 atoms, 32 k-points, bands at 24 k-points): 9 s on 16 vCPUs (AMD EPYC).", "r²SCAN single point with band energies (20 atoms, 32 k-points, bands at 9 k-points): 17 s on 4 vCPUs (AMD EPYC).", "r²SCAN+SOC single point with band energies (20 atoms, 32 k-points, with a search for the band edges over many further k-points): 22 s on 16 vCPUs (AMD EPYC).", "Together these used 12 vCPU-minutes."]}}